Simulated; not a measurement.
{"formula": "Ba5(AsO4)2(SO4)S", "space_group": "Pm", "property": "elastic stiffness", "method": {"name": "r²SCAN, from the stresses under strains of about 1% with the atoms relaxed, at 0 K", "program": "dft", "known_error": "In our tests of r²SCAN on semiconductors and insulators without moments, the bulk modulus was typically 6% from the measured one (167 crystals), and the shear modulus 4%, mostly too high (57)."}, "notes": ["The constants are the independent ones, in Voigt's notation, with x along a and y in the plane of a and b.", "The first three moduli are a polycrystal's, as Hill's means of Reuss's and Voigt's bounds, and they give the sound speeds and the Debye temperature. The hydrostatic bulk modulus is a single crystal's, in the limit of zero pressure. The minimum conductivity is Cahill's estimate of what vibrations alone would carry in the same solid fully disordered, at high temperature, and isn't the crystal's.", "An elastically stable crystal can still have unstable vibrations.", "The remaining notes are on the crystal's structure and ground state.", "The gap in r²SCAN is typically 20 to 30% too narrow, by our tests."], "values": {"bulk_modulus_GPa": 57.2, "shear_modulus_GPa": 28.3, "young_modulus_GPa": 72.8, "poisson_ratio": 0.29, "elastically_stable": true, "elastic_constants_GPa": {"C11": 89.2, "C12": 41.8, "C13": 33.9, "C22": 104, "C23": 42.2, "C33": 89.2, "C44": 29.1, "C55": 29.1, "C66": 28.7, "C15": 1.7, "C25": 0.3, "C35": 0.8, "C46": 0.4}, "density_g_per_cm3": 4.85, "hydrostatic_bulk_modulus_GPa": 56.8, "bulk_modulus_bounds_GPa": [56.8, 57.6], "shear_modulus_bounds_GPa": [28.2, 28.3], "universal_anisotropy_index": 0.04, "bulk_over_shear_modulus": 2.02, "young_moduli_along_x_y_z_GPa": [68.3, 75.1, 68.1], "linear_compressibilities_along_x_y_z_per_TPa": [6.71, 4.22, 6.67], "longitudinal_sound_speed_km_per_s": 4.42, "transverse_sound_speed_km_per_s": 2.41, "mean_sound_speed_km_per_s": 2.69, "debye_temperature_K": 307, "minimum_lattice_thermal_conductivity_W_per_m_K": 0.75}, "structure": {"cell": {"a": 10.541, "b": 7.735, "c": 10.565, "beta": 119.77}, "sites": [["Ba", "1a", 0, 0, 0], ["Ba", "1a", 0.2151, 0, 0.4712], ["Ba", "1a", 0.463, 0, 0.2425], ["Ba", "1b", 0.2358, 0.5, 0.0109], ["Ba", "1b", 0.462, 0.5, 0.4745], ["Ba", "1b", 0.9797, 0.5, 0.2204], ["Ba", "2c", 0.5622, 0.252, 0.9148], ["Ba", "2c", 0.892, 0.2477, 0.5729], ["As", "1a", 0.2636, 0, 0.8573], ["As", "1a", 0.8141, 0, 0.201], ["As", "1b", 0.6473, 0.5, 0.2804], ["As", "1b", 0.8492, 0.5, 0.8233], ["S", "1a", 0.6066, 0, 0.6574], ["S", "1b", 0.1924, 0.5, 0.6194], ["S", "2c", 0.2289, 0.25, 0.2476], ["O", "1a", 0.0802, 0, 0.7445], ["O", "1a", 0.3555, 0, 0.7626], ["O", "1a", 0.6288, 0, 0.1183], ["O", "1a", 0.6953, 0, 0.8196], ["O", "1a", 0.7046, 0, 0.5936], ["O", "1a", 0.8978, 0, 0.386], ["O", "1b", 0.118, 0.5, 0.7082], ["O", "1b", 0.3539, 0.5, 0.7161], ["O", "1b", 0.5705, 0.5, 0.0964], ["O", "1b", 0.7383, 0.5, 0.8968], ["O", "1b", 0.7522, 0.5, 0.6382], ["O", "1b", 0.8333, 0.5, 0.3671], ["O", "2c", 0.1464, 0.3433, 0.5269], ["O", "2c", 0.3193, 0.1779, 0.9646], ["O", "2c", 0.5135, 0.1567, 0.6105], ["O", "2c", 0.5981, 0.3218, 0.3386], ["O", "2c", 0.8579, 0.1772, 0.137], ["O", "2c", 0.9577, 0.3229, 0.8715]], "relaxed_in": "r²SCAN", "starting_structure": "a calculated one from the Materials Project"}, "ground_state": {"method": "r²SCAN", "program": "dft", "energy_above_hull_meV_per_atom": 16, "magnetic_order": "none"}, "run_times": {"this_property": ["r²SCAN relaxation in a fixed cell for the elastic constants, 9 runs (42 atoms, 30 k-points): from 56 s (3 steps) to 3.7 min (7 steps) on 16 vCPUs, summing to 17 min."]}}